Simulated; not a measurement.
{"formula": "BaSm2PdO5", "space_group": "P4/mbm", "property": "large polarons", "method": {"name": "r²SCAN, by Fröhlich's model and Feynman's solution of it, from the band masses, the Born charges and the vibrations at Γ", "program": "our DFT code", "known_error": "In our tests on six simple semiconductors and halides, the electrons' coupling lay within 20% of the value that follows from measurements in five (listed by Devreese, arXiv:cond-mat/0004497) and was half of it in CuCl (whose measured phonon we took from memory), and holes, edges of d or f bands and compounds of Pb, Bi or Po weren't tested; none of those tests used our PAW files with 4f in the core."}, "notes": ["With 4f held in the core, the band edges are those of the other electrons, and the real crystal may have a 4f level between them.", "Masses are in electron masses, at the polar phonons' energy from each band edge, and α is the Fröhlich coupling. The model leaves out short-range forces, which can trap a carrier whatever its α.", "Here k is in the reciprocal vectors of the cell that is given.", "The remaining notes are on the crystal's structure and ground state.", "Sm is calculated as trivalent, with its 4f electrons held in the core, so their moment and levels are left out. Its PAW file is pslibrary's, regenerated with an added f projector that was set by agreement with VASP.", "Sm's empty 4f level may really lie below the conduction band, and narrow the gap.", "The gap in r²SCAN is usually too narrow, unless a real 4f level lies inside it."], "values": {"electron_frohlich_coupling": 4.82, "electron_polaron_binding_meV": 254, "electron_polaron_mass_m_e": null, "hole_frohlich_coupling": null, "hole_polaron_binding_meV": null, "hole_polaron_mass_m_e": null, "mean_longitudinal_polar_phonon_meV": 49}, "structure": {"cell": {"a": 6.665, "c": 5.894}, "sites": [["Ba", "2a", 0, 0, 0], ["Sm", "4h", 0.1727, 0.6727, 0.5], ["Pd", "2d", 0, 0.5, 0], ["O", "2b", 0, 0, 0.5], ["O", "8k", 0.3592, 0.8592, 0.2534]], "relaxed_in": "r²SCAN", "starting_structure": "a measured one from the Crystallography Open Database"}, "ground_state": {"method": "r²SCAN", "program": "our DFT code", "energy_above_hull_meV_per_atom": 0, "magnetic_order_without_4f_moments": "none"}, "notes_on_the_results": {"notes": ["ε∞ is 5.17 and ε₀ is 23.0, and 1/ε∞ − 1/ε₀, as a mean over directions, is 0.150. The longitudinal polar modes that screen most lie between 20 and 86 meV. One mean stands for them only roughly.", "Electrons, at a point near k = (0.27, 0.27, 0.5): the conductivity mass is 3.4, and α uses ⟨√m⟩² = 3.5. Summed over the polar modes, α is 4.82, and with a mean phonon of 49 meV the length √(ħ/2mω) is 4.7 Å. The polaron is bound by 254 meV, and its mass is 21. With the band's anisotropy, the coupling adds to the polaron's mass, to first order, as α = 6.39 would in a round band. By direction and band, the masses run from about 1.4 to 18 or more, so one mass stands for them only roughly. The polaron's mass counts as no value, since at so strong a coupling it rises steeply with any error in α, and the carrier may trap itself.", "Holes, at Z: the conductivity mass is 4.4, and α uses ⟨√m⟩² = 3.4, over 3 bands. Summed over the polar modes, α is 4.77, and with a mean phonon of 49 meV the length √(ħ/2mω) is 4.8 Å. The polaron is bound by 250 meV, and its mass is 15. The bands' mixing, which is left out, would make the polaron heavier. By direction and band, the masses run from about 1.7 to 14 or more, so one mass stands for them only roughly. So heavy a carrier, with so short a length, may really be a small polaron, which this model doesn't describe. The band is no ellipsoid, and by a rough estimate its warping could change the polaron's mass by over a fifth. None of these numbers for the holes counts as a value, since in r²SCAN another valley at M, or a flat stretch of the band, lies within 0.05 eV of their edge, and the model leaves that out.", "Each band within 0.12 eV of an edge is calculated out to 0.4 Å⁻¹ from it, and interpolated smoothly between the calculated directions. The conductivity mass is from the carriers' mean squared speed in those bands, by Boltzmann's weights. Their kT is set to two fifths of the phonons' energy, so that a parabolic band's current would be carried at that energy.", "For the coupling and the range of masses, a band is taken as a parabola in each direction, which understates α and the polaron's mass where it flattens further out. Where it doesn't reach the phonons' energy, the parabola is fitted where it comes nearest to that, and is rough. In the coupling, a split-off band counts by its Boltzmann factor at 300 K, or is left out if it's over 0.04 eV away and flat in some direction. A polaron's mass is the conductivity mass times the factor that Feynman's whole solution gives for the ellipsoid that best fits its band."]}, "run_times": {"this_property": ["Our DFT code, r²SCAN DFPT Γ-point phonons, permittivity and Born charges with their ground state (18 atoms, 54 k-points, 96-point k-mesh for the field's response in a reduced basis): 4.4 min on 16 vCPUs (Intel Xeon).", "Our DFT code, r²SCAN single point with band energies, 2 runs (18 atoms, 36 k-points): 10 s (bands at 92 k-points) and 10 s (bands at 49 k-points) on 16 vCPUs (Intel Xeon).", "Our DFT code, r²SCAN single point with band energies, 3 runs (18 atoms, 36 k-points): from 5 s (bands at 1 k-point) to 7 s (bands at 14 k-points) on 4 vCPUs (AMD EPYC), summing to 19 s.", "Together these used 77 vCPU-minutes."]}}